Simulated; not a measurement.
{"material": "amorphous Si₅₀Li₂₅Sr₂₅ oxide", "nominal_atomic_percent": {"Li": 10.53, "O": 57.89, "Si": 21.05, "Sr": 10.53}, "how_its_cells_were_made": "The learned potential PET-MAD-S 1.6 cooled 6 melts of about 100 atoms (starting temperature 4000 to 4500 K) at 110 to 120 K/ps, with its pressure corrected to DFT's, to 45% of their starting temperature, and then to 300 K in a few ps. VASP, in r²SCAN+rVV10 without spin, then relaxed each glass's atoms and volume at 0 K. Springs kept the hot anions from pairing. So fast a quench leaves more disorder than a real glass has, and the composition may really crystallise or unmix.", "cell": "Number 2 of 6. One cell's values scatter about the glass's.", "atoms_in_the_cell": {"Li": 10, "O": 57, "Si": 21, "Sr": 10}, "structure": {"method": "A learned potential's quench, last relaxed in r²SCAN+rVV10 by our DFT code.", "cubic_cell_side_angstrom": 10.935, "positions_angstrom": {"Li": [[6.33, 10.57, 4.85], [7.66, 3.42, 3.34], [6.08, 5.12, 1.32], [4.36, 8.62, 10.91], [1.1, 5.59, 4.69], [10.31, 9.1, 9.24], [9.4, 5.4, 3.13], [4.14, 10.85, 6.24], [4.83, 4.09, 3.05], [5.52, 9.93, 8.16]], "O": [[4.42, 0.61, 2.48], [1.48, 7.95, 4.55], [1.44, 6.06, 0.42], [10.8, 4.88, 5.99], [8.84, 0.0, 6.45], [3.97, 6.73, 10.83], [2.44, 10.32, 5.3], [8.84, 3.46, 9.94], [6.51, 7.36, 4.93], [7.8, 5.85, 10.81], [8.52, 8.48, 10.38], [9.97, 4.79, 0.97], [5.36, 4.96, 5.21], [10.28, 6.74, 3.89], [0.96, 2.26, 3.38], [2.71, 5.66, 5.67], [5.62, 9.48, 6.35], [3.26, 10.49, 10.03], [1.34, 8.87, 9.58], [9.65, 1.67, 2.12], [7.9, 1.69, 8.23], [3.95, 8.18, 4.82], [10.87, 7.89, 7.7], [7.99, 6.77, 8.38], [2.73, 8.95, 1.08], [4.17, 4.42, 7.46], [6.61, 3.89, 8.68], [7.5, 10.1, 8.54], [6.02, 2.59, 3.32], [5.45, 5.98, 2.85], [2.43, 8.5, 7.11], [4.07, 2.01, 10.33], [0.45, 4.23, 9.72], [0.89, 10.77, 0.45], [10.18, 6.6, 10.07], [10.93, 2.39, 6.78], [10.41, 0.51, 4.43], [2.25, 2.87, 1.19], [9.98, 0.06, 8.85], [7.28, 10.63, 0.21], [7.78, 5.22, 4.08], [2.0, 1.54, 8.73], [8.0, 10.38, 3.93], [1.87, 4.82, 3.03], [7.53, 3.76, 1.38], [4.98, 1.03, 5.11], [3.46, 2.77, 3.65], [2.14, 6.5, 8.8], [3.07, 4.41, 10.03], [4.47, 0.7, 8.01], [4.7, 3.87, 1.12], [0.07, 9.12, 2.69], [4.84, 6.89, 6.86], [9.54, 2.99, 4.53], [8.71, 3.82, 7.07], [5.86, 8.65, 9.82], [10.01, 9.01, 5.16]], "Si": [[8.62, 6.92, 9.82], [8.05, 3.3, 8.49], [1.41, 7.88, 8.25], [2.13, 3.29, 2.83], [6.34, 5.87, 4.18], [2.69, 5.99, 10.28], [10.31, 1.9, 3.55], [4.75, 1.66, 3.65], [3.42, 0.96, 9.2], [2.0, 9.76, 10.82], [0.08, 5.37, 10.74], [10.03, 3.49, 6.08], [8.49, 4.4, 0.34], [10.87, 8.19, 3.96], [8.61, 0.24, 8.05], [5.3, 8.04, 5.78], [9.21, 10.42, 4.94], [7.2, 9.48, 10.05], [3.52, 3.32, 0.22], [4.15, 5.46, 6.25], [2.55, 8.73, 5.49]], "Sr": [[3.09, 6.87, 2.48], [6.16, 1.7, 0.99], [9.24, 10.24, 1.63], [1.71, 4.07, 7.65], [5.66, 6.07, 9.04], [2.07, 10.75, 2.78], [5.6, 2.62, 6.83], [9.15, 6.69, 6.22], [0.77, 0.22, 6.98], [0.11, 1.91, 10.44]]}}, "density": {"method": "The volume that VASP's r²SCAN+rVV10 gave after the learned potential's quench.", "known_error": "It was 4% from the measured density (root mean square) in 45 oxide glasses and dense films.", "g_per_cm3": 3.11}, "thermal_conductivity": {"method": "Calculated by the harmonic theory of Allen and Feldman, in r²SCAN+rVV10 without spin, by our plane-wave PAW DFT code. That relaxed the cell's atoms again at its volume, to 0.003 eV/Å, and found its force constants by perturbation theory, at 500 eV and Γ. They were interpolated to 4×4×4 wavevectors, with the long-ranged forces of the Born charges. A mode's diffusivity sums its couplings to the others by the heat flux, and we gave that sum's delta function a Gaussian's standard deviation of 1.3 meV, which is four spacings of the lower half of the modes. The modes have Bose–Einstein statistics, and the structure is frozen at every temperature. Anharmonicity, the long free paths of sound waves, any electrons' heat and a film's interfaces are left out.", "known_error": "It usually reads low, and it failed its check on films. For about 55 bulk oxide glasses at room temperature, it gave a median 0.8 of the measured value, and 0.65 to 1.1 for eight in ten. About a quarter of those were measured as diffusivities, which we multiplied by our own heat capacities. For 19 oxide and nitride films the median was 0.8 too, but that range was 0.5 to 1.6, and it predicted the changes between one laboratory's films no better than assuming none. In–Zn and In–Ga–Zn oxides read 0.45 to 0.75, and no oxide of Hf or Zr could be checked. Other temperatures are nearly unchecked, and the cold values can be much lower still, as Si₃N₄'s was at 100 K.", "at_300_k_w_per_m_k": 0.708, "along_x_y_and_z_at_300_k_w_per_m_k": [0.674, 0.808, 0.643], "by_temperature_w_per_m_k": {"100 K": 0.375, "150 K": 0.505, "200 K": 0.596, "250 K": 0.66, "300 K": 0.708, "400 K": 0.773, "500 K": 0.813, "600 K": 0.839}}, "dielectric_response": {"method": "Perturbation theory in r²SCAN+rVV10 by our DFT code, on a shifted 2×2×2 mesh, with the ions' part from the harmonic modes at Γ. One soft mode can dominate that part in a cell.", "known_error": "These weren't themselves checked against measurements. In 356 oxide cells both constants were a median 2% above those of a method in VASP, whose static constant erred by about 25% against measured oxides. That one was 1.6 to 1.8 times too high for five of nine films with much La or Zr, and only 0.4 to 0.6 of the four highest measured constants, those of Nb₂O₅, SrTa₂O₆, LaLuO₃ and a bismuth borate.", "electronic_dielectric_constant": 2.55, "static_dielectric_constant": 7.92, "mean_born_charges_e": {"Li": 1.05, "O": -1.72, "Si": 3.0, "Sr": 2.42}}, "run_times": ["r²SCAN+rVV10 relaxation, perturbation theory with a field and Allen–Feldman sums in our DFT code (98 atoms): 392 s on 16 vCPUs (AMD EPYC)."]}